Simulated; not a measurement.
{"property": "XPS core-level shifts at a defect", "host": "zinc-blende ZnSe", "formula": "ZnSe", "space_group": "F-43m", "defect": "a vacancy of Se next to a vacancy of Se", "symbol": "v_Se–v_Se(+2)", "charge": 2, "series": ["Core-level shifts of the host's atoms around native defects in zinc-blende ZnSe"], "method": "Every value is calculated by DFT, and not measured, in the plane-wave PAW program VASP 6.6.1. The cell has 216 sites, on a lattice from r²SCAN in our DFT code, with one mean-value k-point, a cutoff of 320 eV, a finer grid for the density than usual and the PAW files Se_GW and Zn. The start is the lowest state of this charge in an earlier search of many sites, shapes and spins, in r²SCAN and HSE06. Its relaxation is in the meta-GGA r²SCAN, as a closed shell. That state's bonds, charges and core levels are used to choose at most three atoms, within 5.5 Å of the defect. On that structure, r²SCAN, the screened hybrid HSE06 and the GGA PBEsol give each one's binding energy as the difference of two total energies (ΔSCF), without and with a whole core hole. Its electron leaves the cell, the valence electrons relax, and the atoms and the other core electrons are held. The hole has no spin, and there is no spin–orbit coupling. Such an energy holds a constant of the PAW file, so only its shift is given, from a reference in the same supercell. Our own code aligns each cell with the perfect one by its far atoms' core levels, and takes out the potential of a charged defect's images, as Kumagai and Oba's point charges (Phys. Rev. B 89, 195205) in the crystal's calculated static permittivity. Bader charges are from critic2, with the smooth valence density summed in the whole density's basins, so they can differ from all-electron ones. The warm-ups start from neutral atoms' density, which in a charged cell draws a harmless warning from VASP's mixer (BRMIX).", "definitions": "A positive shift is to a higher binding energy. It's that between two peaks of one sample, with one Fermi level, in the limit of few defects. A defect that moves the Fermi level also moves all the peaks together, which isn't counted. A charged defect's own potential is counted, with no screening by free carriers or by a nearby defect of the other sign. The initial-state part is from the Kohn–Sham core level in the ground state, and the screening part is the rest, which is negative where the electrons screen the hole better than at the reference. The final state is the one that an SCF with a closed shell reached, and there are no satellites, widths or intensities. Few atoms lie beside a dilute defect, so a shift doesn't show that its peak could be seen. A small v is a vacancy.", "lab_check": "This method missed its lab check, whose mark was a mean miss of 25%. On 36 shifts of a host's atom with one or two known bonds changed, r²SCAN's mean miss was 0.63 eV, or 56% of the measured shifts' mean size (59% in HSE06 and 52% in PBEsol). Of the 34 that were measured at 0.3 eV or more, it gave 33 the right sign and 1 almost no shift, but it gave the smaller shift of Si–H in silicon the wrong sign. All are lines of O, C, Si, Ge or As, so no metal's line was checked, and none was measured at a lone defect in a bulk crystal. They are of the same bond at a surface, at an interface or in a film, where its strain, screening and charge differ. Our shift was too large in 13 of the 14 where our defect was charged (mostly O–H), and too small in 15 of the 22 where it was neutral. On 6 shifts between two forms of a guest, mostly in heavily doped or implanted samples, r²SCAN's mean miss was 2.55 eV (89%), with every sign right. Most of that miss is from two shifts in SiO₂ between forms of opposite charge, which it made about 2.5 times too large.", "known_error": "In our tests in r²SCAN, a cell about twice as large moved 35 shifts at 16 charged defects by a mean 0.02 eV (1.5% of their mean size) and at most 0.08, and 12 shifts at 6 neutral ones by a mean 0.04 eV (6%) and at most 0.15, at a deep defect in silicon. A cutoff of 600 eV with harder PAW files for the light elements moved 20 shifts by a mean 0.01 eV (0.7%). Like atoms' core levels in the perfect cells differ by up to 0.04 eV, and mostly by under 0.01, so a shift of under 0.1 eV means little. Searching 61 defects again, with three times the random moves, found a lower state at 7 of their 183 stable charges (4%).", "lines": [{"line": "Zn 2p", "atom": "Zn1", "which": "part of the defect itself, on no site of Zn's own or sharing one", "neighbours_in_r²SCAN": "2 Zn at 2.57 to 3.28 Å and 2 Se at 2.58 to 2.75 Å", "Bader_charge_in_r²SCAN_e": 0.32, "against": "the line of Zn in the perfect crystal", "shift_eV": {"r²SCAN": 0.73, "HSE06": 0.78, "PBEsol": 0.65}, "agreement_between_methods": "The three methods agree on the sign. They span 0.13 eV, or 18% of their mean size.", "parts_in_r²SCAN_eV": {"initial_state": 0.68, "screening": 0.05}, "alignment_and_images_included_in_r²SCAN_eV": 0.39, "reference_sites_in_r²SCAN": [{"neighbours": "4 Se at 2.45 Å", "Bader_charge_e": 0.8}]}, {"line": "Se 3d", "atom": "Se17", "which": "of the Se at and around the defect, the one with the largest initial-state shift, which is on or near a site of its own, 4.0 Å from the nearest part of the defect", "neighbours_in_r²SCAN": "4 Zn at 2.38 to 2.53 Å", "Bader_charge_in_r²SCAN_e": -0.79, "against": "the line of Se in the perfect crystal", "shift_eV": {"r²SCAN": 0.91, "HSE06": 0.93, "PBEsol": 0.85}, "agreement_between_methods": "The three methods agree on the sign. They span 0.08 eV, or 9% of their mean size.", "parts_in_r²SCAN_eV": {"initial_state": 0.92, "screening": -0.01}, "alignment_and_images_included_in_r²SCAN_eV": 0.37, "reference_sites_in_r²SCAN": [{"neighbours": "4 Zn at 2.45 Å", "Bader_charge_e": -0.8}]}, {"line": "Zn 2p", "atom": "Zn9", "which": "of the Zn at and around the defect, the one with the largest initial-state shift, which is on or near a site of its own, 3.1 Å from the nearest part of the defect", "neighbours_in_r²SCAN": "3 Se at 2.36 to 2.38 Å", "Bader_charge_in_r²SCAN_e": 0.77, "against": "the line of Zn in the perfect crystal", "shift_eV": {"r²SCAN": 1.2, "HSE06": 1.25, "PBEsol": 1.12}, "agreement_between_methods": "The three methods agree on the sign. They span 0.13 eV, or 11% of their mean size.", "parts_in_r²SCAN_eV": {"initial_state": 1.16, "screening": 0.04}, "alignment_and_images_included_in_r²SCAN_eV": 0.37, "reference_sites_in_r²SCAN": [{"neighbours": "4 Se at 2.45 Å", "Bader_charge_e": 0.8}]}], "structure_in_r²SCAN": {"shape": "One Zn lies between the sites, with 2 Zn at 2.57 to 3.28 Å and 2 Se at 2.58 to 2.75 Å. A 4-fold site of Se is empty, 3.26 Å from the Zn. A 4-fold site of Se is empty, 1.43 Å from the Zn. A 4-fold site of Zn is empty, 1.17 Å from the Zn.", "largest_force_eV_per_Å": 0.02, "triplet_above_the_closed_shell_at_this_structure_and_k_point_eV": 2.26, "nearest_and_most_shifted_atoms": {"columns": "atom, x, y and z (Å from the defect's middle), Bader charge (e), and initial-state shift (eV; Se 3d and Zn 2p) from its own site in the perfect crystal, or for one of the defect's own atoms from its reference", "rows": ["Zn1 0.431 0.715 -0.424 +0.32 +0.68", "Zn2 -1.571 2.284 -0.069 +0.58 +0.56", "Se3 1.972 -1.434 -1.173 -0.81 +0.48", "Se4 2.103 1.154 1.491 -0.81 +0.39", "Zn5 0.997 2.819 -2.872 +0.74 +0.95", "Zn6 -2.254 -0.479 -2.967 +0.77 +1.08", "Zn7 -2.363 0.101 3.316 +0.77 +1.04", "Zn8 1.138 -3.417 3.325 +0.77 +1.06", "Zn9 -2.348 -3.455 -0.202 +0.77 +1.16", "Zn10 3.637 2.556 0.193 +0.80 +0.43", "Se11 -3.279 3.851 -1.227 -0.80 +0.43", "Zn12 3.539 -2.914 0.096 +0.81 +0.52", "Se13 2.240 4.030 -1.237 -0.79 +0.58", "Se14 -3.347 1.195 1.463 -0.79 +0.66", "Zn15 0.858 2.661 2.939 +0.80 +0.41", "Zn16 3.583 -0.266 -2.617 +0.80 +0.44", "Se17 -3.466 -1.633 -1.255 -0.79 +0.92", "Se18 -3.472 -4.512 1.591 -0.79 +0.73", "Se19 -0.565 -4.516 -1.317 -0.78 +0.71"]}, "primitive_cell_Å": ["2.8333 -2.8333 0.0000", "-2.8333 0.0000 -2.8333", "2.8333 2.8333 0.0000"], "supercell_matrix": [[-3, 0, 3], [-3, 0, -3], [-3, -6, -3]], "nearest_image_Å": 17}, "run_times": ["r²SCAN relaxation in VASP, with core levels and a triplet's single point (214 atoms): 3,266 s on 16 vCPUs (AMD EPYC).", "r²SCAN relaxation of the perfect cell in VASP, with core levels (216 atoms): 1,270 s on 16 vCPUs (AMD EPYC).", "r²SCAN single point in VASP, and its Bader charges in critic2, 2 runs (214 to 216 atoms): 962 to 1,101 s each on 16 vCPUs (AMD EPYC, Intel Xeon).", "r²SCAN single points without a core hole and with each, in VASP, from a semilocal warm-up, 3 runs (214 to 216 atoms): 1,303 to 3,636 s each on 16 vCPUs (AMD EPYC, Intel Xeon).", "HSE06 single point without a core hole, in VASP, from a semilocal warm-up, 2 runs (214 to 216 atoms): 6,090 to 7,734 s each on 16 vCPUs (AMD EPYC, Intel Xeon).", "HSE06 single point with a core hole, in VASP, from a semilocal warm-up, 5 runs (214 to 216 atoms): 5,269 to 6,619 s each on 16 vCPUs (AMD EPYC, Intel Xeon).", "PBEsol single points without a core hole and with each, in VASP, from a semilocal warm-up, 3 runs (214 to 216 atoms): 960 to 2,126 s each on 16 vCPUs (AMD EPYC, Intel Xeon).", "PBEsol single point without a core hole, in VASP, from a semilocal warm-up (216 atoms): 450 s on 16 vCPUs (AMD EPYC)."]}